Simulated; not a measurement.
{"molecule": "SbHCl2", "what": "The cross section and rate for the ionisation of dichlorohydridoantimony by electrons, with its polarisability, in the gas", "formula": "HCl2Sb", "about": "Each species is calculated as one molecule in vacuum, in its lowest form found. Molecules are chosen to fill series, and some have never been made.", "series": ["The ions of MHCl2, in the gas", "The ions of SbCl2X, in the gas", "The ions of SbHX2, in the gas", "The ions of SbH₃₋ₙClₙ, in the gas", "The ions of SbHClₙ, in the gas"], "method": {"structure": "The lowest form found of the neutral, a singlet, from starts that the learned potential OrbMol-v2 proposed. It was relaxed in ωB97X-D3(BJ), in PySCF.", "cross_section": "The binary-encounter-Bethe (BEB) model of Kim and Rudd (Phys. Rev. A 50, 3954), a formula with no fitted constant, on the binding and kinetic energies of Hartree–Fock orbitals from PySCF 2.15.1. Those are in def2-TZVP. The level with the largest share (92%) of the orbital that ωB97X-D3(BJ)'s ion lacks is moved to ωB97M-V's vertical ionisation energy, as is any that lies above that, and the others keep Hartree–Fock's energies, which are often too deep. The rates depend strongly on those levels, so they're rougher than the peak. It's the total over all the ions that a collision gives, but leaves out excitation followed by autoionisation. Orbitals of like energies are listed together. Atoms beyond Ne have that basis uncontracted, and SBKJC core potentials, after Huo and Kim (Chem. Phys. Lett. 319, 576). Ionisation from those cores is left out.", "on_G₀W₀'s_levels": "The same sum, on ωB97X-D3(BJ)'s orbitals in that basis, with their binding energies from PySCF's G₀W₀ (density-fitted, by analytic continuation), and with no level moved. Each estimates a band of the photoelectron spectrum, without spin–orbit coupling, though beyond about 20 eV a real band often breaks up into satellites. Levels that DFT puts deeper than 40 eV only keep DFT's energies, and are marked so. A level's make-up is Löwdin's, in the free atoms' orbitals.", "dipole_and_polarisability": "ωB97M-V without its VV10 term, in PySCF, with all electrons in x2c-TZVPPall and diffuse functions. The polarisability is the electronic part alone, from the dipole in small static fields."}, "checks_against_measurements": ["On 13 measured peak cross sections of main-group molecules (etchants, CO2 and halides of Si, Ga, Ge and Sn), BEB on Hartree–Fock's levels is off by a mean of 1.54 Å² (20.6%), and it misses the limits that were set beforehand (20% in values, 50% in their differences, and 85% of those with the right sign). Its mean signed error is -9.8%, and its largest is 3.71 Å². Its differences between related molecules are 38% off, and 10 of the 11 that are clearly not zero have the right sign. On those 13, BEB on G₀W₀'s levels is off by 22.7%, and misses the limits too. On 7 more (alcohols, oxides of nitrogen and C2H2), which are too few to judge, the two are off by 12.5% and 20.6%, or 16.1% and 19.5% with a rough value for SiMe4.", "The rates, and the cross sections away from the peak, aren't checked.", "On 240 measured photoelectron bands up to 20 eV, of 50 small closed-shell molecules with no metal (matched in order), G₀W₀ is off by a mean of 0.24 eV (1.6%) and at most 1.0 eV, which passes the limit of 3% that was set beforehand. On 58 measured first bands of closed shells, many with heavy atoms, G₀W₀ is off by a mean of 0.15 eV (1.3%) and at most 0.5 eV, which passes the limit of 3% that was set beforehand. Radicals' aren't checked.", "On 16 measured polarisabilities (of hydrides, halides, three metallocenes and OsO4), ωB97M-V is off by a mean of 0.31 Å³ (3.6%), which passes the limit of 6% that was set beforehand, as do its trends. It had no case like this one, so this counts as unchecked."], "vertical_ionisation_energy_eV": {"ωB97M-V": 10.18, "PBE0-D3(BJ)": 10.02, "r²SCAN-D4": 9.89, "B2GP-PLYP-D3(BJ)": 10.11, "CCSD(T)": 10.17}, "Hartree–Fock_orbitals_[binding_eV,kinetic_eV,electrons]": [[10.4, 16.9, 2, "moved to the ionisation energy"], [12.4, 23.1, 4], [12.8, 22.9, 2], [13.6, 19.3, 2], [14.4, 20.7, 2], [14.6, 16.4, 2], [20.3, 11.7, 2], [29.3, 14.6, 2], [30.0, 13.0, 2]], "BEB_cross_section_Å²": {"12 eV": 0.325, "15 eV": 1.68, "20 eV": 4.5, "30 eV": 8.02, "50 eV": 10.5, "70 eV": 10.8, "100 eV": 10.2, "200 eV": 7.65, "500 eV": 4.3, "1000 eV": 2.56}, "its_peak": {"eV": 64, "Å²": 10.8}, "BEB_rate_coefficient_for_Maxwellian_electrons_m³_per_s": {"kT = 2 eV": {"value": 2.5e-16, "with_the_methods'_highest_and_lowest_ionisation_energies": [2.5e-16, 2.8e-16]}, "kT = 3 eV": {"value": 2.2e-15, "with_the_methods'_highest_and_lowest_ionisation_energies": [2.2e-15, 2.4e-15]}, "kT = 5 eV": {"value": 1.5e-14, "with_the_methods'_highest_and_lowest_ionisation_energies": [1.5e-14, 1.6e-14]}, "kT = 10 eV": {"value": 8e-14, "with_the_methods'_highest_and_lowest_ionisation_energies": [8e-14, 8.2e-14]}}, "on_G₀W₀'s_levels": {"G₀W₀_levels_[binding_eV,kinetic_eV,electrons,make-up]": [[10.3, 18.4, 2, "41% Cl 3p, 31% Sb 5p"], [11.8, 23.4, 4, "93% Cl 3p"], [12.0, 23.1, 2, "99% Cl 3p"], [12.8, 18.5, 2, "75% Cl 3p"], [13.7, 20.7, 2, "78% Cl 3p"], [13.8, 16.2, 2, "45% Cl 3p, 30% Sb 5p"], [18.7, 12.0, 2, "52% Sb 5s"], [24.9, 14.7, 2, "91% Cl 3s"], [25.6, 12.7, 2, "79% Cl 3s"]], "BEB_cross_section_Å²": {"12 eV": 0.34, "15 eV": 2.16, "20 eV": 5.24, "30 eV": 9.08, "50 eV": 11.7, "70 eV": 11.8, "100 eV": 11.1, "200 eV": 8.28, "500 eV": 4.62, "1000 eV": 2.74}, "its_peak": {"eV": 62, "Å²": 11.9}, "BEB_rate_coefficient_for_Maxwellian_electrons_m³_per_s": {"kT = 2 eV": 3e-16, "kT = 3 eV": 2.7e-15, "kT = 5 eV": 1.8e-14, "kT = 10 eV": 9.1e-14}, "agreement": "Its first level, at 10.28 eV, is 1% above ωB97M-V's vertical ionisation energy without its spin–orbit shift. Its peak is 10% above that on Hartree–Fock's levels, and its rate at kT = 3 eV is 19% above theirs."}, "in_ωB97M-V": {"dipole_moment_D": 2.65, "mean_polarisability_Å³": 10.4}, "atoms_in_ωB97X-D3(BJ)_Å": "Sb 0.000 0.000 0.000; H 1.463 -0.767 -0.422; Cl 1.035 2.057 0.356; Cl 0.071 -0.795 2.189", "run_times": ["ωB97X-D3(BJ) relaxations of a neutral species, with its vibrations, and its single points in four functionals and with spin–orbit coupling, and its ions at that structure, its Hartree–Fock orbitals and its dipole in small fields, in PySCF (4 atoms): 152 s on 4 vCPUs (AMD EPYC).", "ωB97X-D3(BJ) single points of a neutral and its cation, with the neutral's Hartree–Fock orbitals and G0W0 levels, in PySCF (4 atoms): 36 s on 4 vCPUs (AMD EPYC)."]}